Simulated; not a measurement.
{"defect": "interstitial H", "place": "0.2 Å into the amorphous Al₂O₃ from interface 1, orthorhombic HfO₂(100) under amorphous Al₂O₃", "stack": "orthorhombic HfO₂(100) on amorphous Al₂O₃", "series": ["interstitial H in a stack of orthorhombic HfO₂(100) on amorphous Al₂O₃, by its depth at interface 1, orthorhombic HfO₂(100) under amorphous Al₂O₃"], "model": "The clean cell has 285 atoms and is 11.3 × 11.3 Å in the plane. It repeats 13 Å of orthorhombic HfO₂ and 11 Å of amorphous Al₂O₃, with no vacuum. The periodic stack has 13 Å of orthorhombic HfO₂(100), at its own lattice, and 11 Å of amorphous Al₂O₃, with two abrupt interfaces and no hydrogen. The crystal's longest axis is normal to the interfaces, so it is polarised along them, and not across them. The glass was melted and quenched between the crystal's faces, with springs to keep the crystal whole, on the learned potential NEP89, and then annealed on the learned potential PET-MAD, while a restraint kept the layers from polarising along the normal. This one was chosen from 8 that r²SCAN relaxed, by their energies, gaps, built-in fields and odd coordinations. r²SCAN aged it by keeping whichever of 280 local disturbances lowered it, and relaxed its atoms and its period. It is one model of many possible local structures.", "method": "Plane-wave PAW DFT in our DFT code, with waves that fade out about a cutoff of 510 eV and end at 561, the one k-point (¼, ¼, ¼) and 0.01 eV of Gaussian smearing. The meta-GGA r²SCAN and the screened hybrid HSE06 each relaxed all the atoms, at a fixed lattice. The learned potential PET-MAD, which knows no charge, relaxed 70 starts near this site and proposed 30 forms. Rough neutral single points, and then the relaxed states' orbitals, suggested which charges could be stable with the Fermi level between about 0.0 and 6.0 eV on HSE06's scale below. No charge past ±4 was tried, nor past ±2 in a cell that differs from the clean one only by an O atom or an added H. r²SCAN relaxed the likeliest forms, and some that were built by rule, with the charge +1, 0 or −1. In each charge that it held, it also relaxed any new form among the lowest two that another learned potential found from those forms and 32 or more distortions. That search had two rounds, whose starts and forms are counted together, repeats included. The second had more and other distortions, and handed up to twice as many forms to r²SCAN. HSE06 relaxed the lowest of them and further starts, with the charge +1, 0 or −1. Each charge's lowest state was then solved again, in every functional, with a free spin and a search for lower electronic states. A charge counts only if it stays at the defect. Its periodic images are removed by this study's own solution of Komsa and Pasquarello's model, with a Gaussian charge and a fitted dipole between layers of calculated permittivity, lined up at the far atoms. As a check, HSE06 relaxed each state again in a cell of twice the area, without that search. A layer's band edges are calculated apart, in the same functional on a k-mesh, and lined up by the potential at its inner atoms. They are the bulk material's, and lack a thin layer's confinement, though a monolayer's are those of the lone sheet. A crystal's have r²SCAN's shift from spin–orbit coupling, which nothing else has, and a glass's lie in the tails of its bands. No energy has vibrations or temperature.", "known_errors": "Against 10 measured levels of dangling bonds at Si and SiC under SiO₂, HSE06 was 0.58 eV off on average (28% of the gap). That failed our check, as it did no better between like cases than predicting no change. On Si its +1/0 levels were on average 0.31 eV too low (28%), and its 0/−1 levels 0.13 eV too high (12%). On SiC those of a C adatom over a second-layer C, which may not be the measured centre, were 2.01 eV too high (62%). Against 46 measured levels of main-group defects in bulk crystals, placed in the middle of such stacks' channels, HSE06 gave a value for 43, and was 0.13 eV off on average (7% of the gap). That missed our marks, but beat predicting no change between like cases. Against 24 measured levels of transition metals placed likewise, HSE06 was 0.18 eV off on average (13% of the gap). That passed our check. Against 9 measured levels in insulators, which are less surely assigned, HSE06 gave a value for 7, and was 0.54 eV off on average (8% of the insulator's calculated gap), mostly too low. That missed our marks, but beat predicting no change between like cases. Against 36 measured valence offsets at insulators, HSE06 was 0.73 eV off on average (36% of their size), mostly too low. That missed our marks, but beat predicting no change between like cases. HSE06's isotropic hyperfine couplings were a median of 22% from 9 measured ones. That missed our marks, but beat predicting no change between like cases. This stack's HSE06 barrier for electrons from orthorhombic HfO₂ into amorphous Al₂O₃, as a mean over its interfaces, is 0.45 eV (164%) under the difference of their measured barriers on Si, and has the opposite sign, so which side's band edge is the higher is probably wrong here. A 4×4 k-mesh moved r²SCAN's formation energies of seven defects by up to 0.03 eV (about 1%) in a stack on Si that is 12 Å wide, and a Si vacancy's by 0.18 eV (about 5%) in one of 11 Å. The search for forms had one round unless the method says two, and it can miss a lower one, above all in a glass. After one round, a harder search put some charge over 0.1 eV lower in r²SCAN in 18 of 70 random defects, by 0.55 eV on average (19% of those formation energies) and up to 1.3. After two, a third round did so in 8 of 50 others, by 0.47 eV on average (23% of those formation energies) and up to 1.0. A state with fewer than two unpaired electrons had our DFT code's light search for lower electronic states, and its standard one lowered none of 180 such states. In 139 defects, VASP's r²SCAN levels on the same structures differed by 0.02 eV on average (0.8% of the first layer's HSE06 gap).", "notes": ["In HSE06's charge 0 the H is no atom or hydride, but still a proton on an anion, and each electron beyond charge +1 lies on the stack's own atoms beside it.", "In charge −1 it lies 4.0 Å into the amorphous Al₂O₃ from interface 1, orthorhombic HfO₂(100) under amorphous Al₂O₃.", "In HSE06 the valence band of amorphous Al₂O₃ reaches into the gap of orthorhombic HfO₂, to 0.34 eV, so a level or a Fermi level under that lies in that band.", "In HSE06 the conduction band of amorphous Al₂O₃ reaches into the gap of orthorhombic HfO₂, to 5.78 eV, so a level or a Fermi level over that lies in that band."], "conventions": "Edges, levels and orbitals count from each functional's own valence edge of orthorhombic HfO₂, where that layer comes nearest to the defect. A formation energy has the Fermi level there, and exchanges atoms with H₂ molecules. Atoms keep their numbers in the clean stack. The near atoms' places count from the defect's centre, with z across the layers. Each is at its periodic image nearest that, so a bond may cross the cell's edge. An IAO charge is an atom's charge in our DFT code's intrinsic atomic orbitals. A distortion includes any shift of whole layers against each other, which so small a cell can exaggerate.", "band_edges_eV": {"HSE06": {"orthorhombic HfO₂": {"valence": 0.0, "conduction": 6.03}, "amorphous Al₂O₃": {"valence": 0.34, "conduction": 5.78}}, "HISS": {"orthorhombic HfO₂": {"valence": 0.0, "conduction": 6.91}, "amorphous Al₂O₃": {"valence": 0.34, "conduction": 6.85}}, "TASK": {"orthorhombic HfO₂": {"valence": 0.0, "conduction": 5.81}, "amorphous Al₂O₃": {"valence": 0.45, "conduction": 6.56}}, "r²SCAN": {"orthorhombic HfO₂": {"valence": 0.0, "conduction": 4.89}, "amorphous Al₂O₃": {"valence": 0.41, "conduction": 4.78}}, "G₀W₀ from HSE06, in the bulk crystal, on HSE06's scale, with no like correction to the defect's levels": {"known_error": "G₀W₀'s edges aren't shown to be better than the hybrids'. It has no vertex terms or vibrations, its gap of Si is 1.41 eV, or 26% over the 1.12 measured at room temperature, and a start from r²SCAN made seven crystals' gaps 6 to 15% narrower.", "orthorhombic HfO₂": {"valence": -0.82, "conduction": 6.08}}}, "lowest held charges as the Fermi level rises through the gap of orthorhombic HfO₂": {"HSE06": ["+1", "−1"], "HISS": ["+1", "−1"], "TASK": ["+1", "−1"], "r²SCAN": ["+1", "−1"]}, "charge_transition_levels": [{"charges": "+1/0", "eV": {"HSE06": 5.42, "HISS": 6.17, "TASK": 5.11, "r²SCAN": 4.57}, "against orthorhombic HfO₂": {"in the gap": ["HSE06", "HISS", "TASK", "r²SCAN"]}, "in_HSE06": {"both_charges_can_be_the_lowest": false, "mass_weighted_distortion_angstrom_root_u": 4.2, "from the edges of orthorhombic HfO₂, eV": {"over_valence": 5.42, "under_conduction": 0.61}, "from the edges of amorphous Al₂O₃, eV": {"over_valence": 5.07, "under_conduction": 0.36}, "at the fixed atoms of charge 0": {"vertical_level_eV": 3.98, "relaxation_energy_eV": 1.44}, "eV in a cell of twice the area": 5.42}}, {"charges": "+1/−1", "eV": {"HSE06": 4.02, "HISS": 4.7, "TASK": 3.4, "r²SCAN": 3.16}, "against orthorhombic HfO₂": {"in the gap": ["HSE06", "HISS", "TASK", "r²SCAN"]}, "in_HSE06": {"both_charges_can_be_the_lowest": true, "mass_weighted_distortion_angstrom_root_u": 8.1, "note": "The two charges differ in their bonds, so the distortion and any relaxation energy include that rebonding, which may have a barrier.", "from the edges of orthorhombic HfO₂, eV": {"over_valence": 4.02, "under_conduction": 2.01}, "from the edges of amorphous Al₂O₃, eV": {"over_valence": 3.68, "under_conduction": 1.76}, "eV in a cell of twice the area": 4.07}}, {"charges": "0/−1", "eV": {"HSE06": 2.63, "HISS": 3.23, "TASK": 1.68, "r²SCAN": 1.75}, "against orthorhombic HfO₂": {"in the gap": ["HSE06", "HISS", "TASK", "r²SCAN"]}, "in_HSE06": {"both_charges_can_be_the_lowest": false, "mass_weighted_distortion_angstrom_root_u": 9.0, "note": "The two charges differ in their bonds, so the distortion and any relaxation energy include that rebonding, which may have a barrier.", "from the edges of orthorhombic HfO₂, eV": {"over_valence": 2.63, "under_conduction": 3.4}, "from the edges of amorphous Al₂O₃, eV": {"over_valence": 2.28, "under_conduction": 3.15}, "at the fixed atoms of charge −1": {"vertical_level_eV": 0.41, "relaxation_energy_eV": 2.22}, "eV in a cell of twice the area": 2.72}}], "U = E(q+1) + E(q−1) − 2E(q), in eV, by q": {"0": {"HSE06": -2.79, "HISS": -2.94, "TASK": -3.42, "r²SCAN": -2.81}}, "charge_states": [{"charge": "+1", "formation_energy_eV": {"HSE06": -3.11, "HISS": -3.75, "r²SCAN": -2.25}, "in_HSE06": {"net_spin_moment_mu_B": 0, "atoms": [{"atom": "H286", "bonds_angstrom": {"O274": 0.982}, "iao_charge": 0.38}], "new_bonds_angstrom": {"O274–H286": 0.98}, "largest_move_of_a_host_atom_angstrom": {"within 5 Å": 0.2, "beyond": 0.12}, "included_correction_for_periodic_images_eV": 0.07, "near_atoms_angstrom": {"H286": [0.04, 0.11, 0.05], "O274": [-0.91, 0.34, -0.04], "O235": [1.04, -1.15, -0.6], "Hf41": [-0.73, -1.33, -1.74], "Al192": [-1.68, 0.46, 1.63], "Al172": [0.88, 2.07, 1.5], "O223": [2.25, 1.02, 1.17], "O261": [0.34, 2.72, -0.15], "O233": [-1.24, -1.18, 2.17], "O228": [-0.38, 1.3, 2.48], "Hf47": [-1.49, 2.1, -1.36], "Al167": [1.6, -2.35, 0.64], "O145": [-2.24, -1.91, -0.35], "O122": [1.75, 1.25, -2.09], "O120": [-1.27, 0.49, -2.67], "Al165": [-1.44, -2.56, 1.07], "Hf50": [2.78, -0.3, -1.41]}}, "change of HSE06's formation energy in a cell of twice the area, eV": -0.01, "higher_forms_without_the_electronic_search": {"r²SCAN": [{"eV_higher": 0.09, "net_spin_moment_mu_B": 0, "new_bonds_angstrom": {"O235–H286": 0.99}}, {"eV_higher": 0.55, "net_spin_moment_mu_B": 0, "new_bonds_angstrom": {"O223–H286": 1.0}, "broken_bonds_angstrom": {"Al188–O223": 2.46}}, {"eV_higher": 0.74, "net_spin_moment_mu_B": 0, "new_bonds_angstrom": {"O236–H286": 0.98}, "broken_bonds_angstrom": {"Hf50–O140": 3.03}}]}}, {"charge": "0", "formation_energy_eV": {"HSE06": 2.31, "HISS": 2.42, "r²SCAN": 2.32}, "in_HSE06": {"net_spin_moment_mu_B": 1, "atoms": [{"atom": "H286", "bonds_angstrom": {"O274": 0.992}, "iao_charge": 0.38}, {"atom": "Hf41", "bonds_angstrom": {"O129": 2.038, "O120": 2.109, "O108": 2.149, "O145": 2.168, "O235": 2.175, "O100": 2.203}, "iao_charge": 1.36, "iao_charge_in_the_clean_stack": 1.59}], "new_bonds_angstrom": {"O274–H286": 0.99}, "largest_move_of_a_host_atom_angstrom": {"within 5 Å": 0.33, "beyond": 0.1}, "hirshfeld_spins": {"Hf41": 0.34, "Hf37": 0.25, "Hf32": 0.06, "O108": 0.06}, "hyperfine_couplings_MHz": [{"atom": "Hf41", "isotope": "Hf-177", "isotropic": 38.1, "principal_values": [25.9, 35.3, 53.1]}, {"atom": "O100", "isotope": "O-17", "isotropic": -14.6, "principal_values": [-25.0, -9.5, -9.2]}, {"atom": "O108", "isotope": "O-17", "isotropic": -9.6, "principal_values": [-24.3, -2.7, -1.7]}, {"atom": "Hf37", "isotope": "Hf-177", "isotropic": -2.7, "principal_values": [-13.1, -9.4, 14.4]}], "localised_orbitals": [{"eV": 4.31, "spin": "up", "filling": 1.0, "share_on_the_near_atoms": 0.35, "largest_shares": {"Hf41": 0.28, "Hf37": 0.2, "O108": 0.1, "O100": 0.07}}], "included_correction_for_periodic_images_eV": 0.0, "near_atoms_angstrom": {"H286": [0.0, 0.0, 0.0], "O274": [-0.9, 0.41, -0.01], "O235": [1.0, -1.14, -0.57], "Al192": [-1.68, 0.44, 1.62], "Hf41": [-0.74, -1.4, -1.85], "Al172": [0.84, 2.06, 1.49], "O223": [2.23, 1.04, 1.21], "O233": [-1.23, -1.18, 2.18], "O261": [0.33, 2.74, -0.15], "O228": [-0.4, 1.31, 2.52], "Hf47": [-1.5, 2.06, -1.35], "O145": [-2.2, -1.89, -0.32], "Al167": [1.61, -2.35, 0.65], "O122": [1.75, 1.3, -2.07], "O120": [-1.27, 0.46, -2.7], "Hf50": [2.71, -0.32, -1.45], "Al165": [-1.4, -2.56, 1.06], "O100": [0.93, -0.94, -3.21], "O129": [-0.51, -3.41, -2.13], "O108": [-2.63, -1.82, -2.8]}}, "change of HSE06's formation energy in a cell of twice the area, eV": -0.01, "higher_forms_without_the_electronic_search": {"r²SCAN": [{"eV_higher": 0.33, "net_spin_moment_mu_B": 1, "new_bonds_angstrom": {"Hf36–H286": 2.36, "O122–H286": 1.05}}, {"eV_higher": 0.41, "net_spin_moment_mu_B": 1}, {"eV_higher": 0.48, "net_spin_moment_mu_B": 1, "new_bonds_angstrom": {"Al172–H286": 1.85}}]}}, {"charge": "−1", "formation_energy_eV": {"HSE06": 4.93, "HISS": 5.65, "r²SCAN": 4.07}, "in_HSE06": {"net_spin_moment_mu_B": 0, "atoms": [{"atom": "H286", "bonds_angstrom": {"Al171": 1.576, "Al185": 1.66}, "bond_angles_degrees": [144.9], "iao_charge": -0.29}], "new_bonds_angstrom": {"Al171–H286": 1.58, "Al184–O230": 2.15, "Al185–H286": 1.66}, "largest_move_of_a_host_atom_angstrom": {"within 5 Å": 0.6, "beyond": 0.19}, "localised_orbitals": [{"eV": 0.88, "spin": "both", "filling": 1.0, "share_on_the_near_atoms": 0.81, "largest_shares": {"H286": 0.31, "O243": 0.12, "O230": 0.11, "O236": 0.08}}], "included_correction_for_periodic_images_eV": 0.08, "near_atoms_angstrom": {"O274": [-0.98, 0.37, -0.22], "O235": [1.11, -1.25, -0.66], "Hf41": [-0.7, -1.18, -1.65], "Al192": [-1.62, 0.42, 1.43], "Al172": [0.87, 2.0, 1.48], "O233": [-1.2, -1.16, 2.13], "O261": [0.36, 2.72, -0.15], "O223": [2.3, 0.99, 1.23], "O228": [-0.44, 1.3, 2.44], "Hf47": [-1.45, 2.07, -1.34], "O145": [-2.18, -1.93, -0.32], "Al167": [1.64, -2.4, 0.62], "O122": [1.76, 1.25, -2.1], "O120": [-1.28, 0.53, -2.77], "Hf50": [2.77, -0.3, -1.4], "Al165": [-1.36, -2.58, 1.1], "Al171": [0.09, -1.2, 3.41], "H286": [1.18, -0.15, 3.84], "Al185": [2.1, 0.4, 5.11]}}, "change of HSE06's formation energy in a cell of twice the area, eV": 0.08, "higher_forms_without_the_electronic_search": {"HSE06": [{"eV_higher": 0.05, "net_spin_moment_mu_B": 0, "new_bonds_angstrom": {"Al154–H286": 1.85, "Al196–H286": 1.73}}], "r²SCAN": [{"eV_higher": 0.09, "net_spin_moment_mu_B": 0, "new_bonds_angstrom": {"Al154–H286": 1.85, "Al196–H286": 1.72}}, {"eV_higher": 0.66, "net_spin_moment_mu_B": 0, "new_bonds_angstrom": {"Hf34–O122": 2.79, "Hf36–H286": 2.01, "Hf41–H286": 1.99, "Hf47–H286": 2.15}}, {"eV_higher": 1.04, "net_spin_moment_mu_B": 0, "new_bonds_angstrom": {"Hf41–H286": 1.88, "Al165–H286": 1.6}}, {"eV_higher": 1.23, "net_spin_moment_mu_B": 0, "new_bonds_angstrom": {"Al171–O228": 1.89, "Al172–H286": 1.81, "Al192–H286": 1.61}, "broken_bonds_angstrom": {"Al192–O228": 2.87}}, {"eV_higher": 1.44, "net_spin_moment_mu_B": 0, "new_bonds_angstrom": {"Hf50–H286": 2.03, "O146–Al161": 2.08, "Al172–H286": 1.77}, "broken_bonds_angstrom": {"O149–Al161": 2.67}}, {"eV_higher": 1.48, "net_spin_moment_mu_B": 0, "new_bonds_angstrom": {"Al172–H286": 1.59, "Al192–H286": 1.78}}, {"eV_higher": 2.64, "net_spin_moment_mu_B": 0, "new_bonds_angstrom": {"Hf50–O100": 2.35, "Al172–O274": 2.15, "O274–H286": 1.01}, "broken_bonds_angstrom": {"Hf35–O119": 2.85, "Hf41–O274": 3.04}}]}}], "agreement_of_the_functionals": {"formation_energies_of_one_sign": "3 of 3"}, "run_times": ["r²SCAN relaxation in our DFT code (285 atoms): 126 s on 16 vCPUs (AMD EPYC).", "search of the defect's forms with the learned potential PET-MAD, 2 runs (286 atoms): 328 to 348 s each on 16 vCPUs (AMD EPYC, Intel Xeon).", "r²SCAN single point with a search for lower states in our DFT code (285 atoms): 285 s on 16 vCPUs (AMD EPYC).", "r²SCAN rough single points on the proposed forms in our DFT code, 8 runs (286 atoms): 198 to 379 s each on 16 vCPUs (AMD EPYC 9755, Intel Xeon 6975P-C).", "r²SCAN relaxation in our DFT code, 25 runs (285 to 286 atoms): 13 to 36 s each on one H100.", "relaxations with a learned potential, and not DFT, 6 runs (286 atoms): 10 to 25 s each on one shared H100.", "r²SCAN single point with a search for lower states in our DFT code, 4 runs (286 atoms): 17 to 19 s each on one H100.", "HSE06 relaxation in our DFT code (285 atoms): 463 s on 32 vCPUs (AMD EPYC).", "HSE06 single point with a search for lower states in our DFT code (285 atoms): 61 s on one H200.", "HSE06 relaxation in our DFT code, 8 runs (286 to 571 atoms): 20 to 129 s each on one H100.", "HSE06 single point with a search for lower states in our DFT code, 5 runs (286 atoms): 58 to 161 s each on one H100.", "HISS single point with a search for lower states in our DFT code, 3 runs (286 atoms): 74 to 79 s each on one H100.", "HISS single point with a search for lower states in our DFT code (285 atoms): 80 s on one H200.", "TASK single point with a search for lower states in our DFT code, 3 runs (286 atoms): 19 to 20 s each on one H100.", "TASK single point with a search for lower states in our DFT code (285 atoms): 379 s on 16 vCPUs (AMD EPYC)."]}